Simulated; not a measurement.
{"material": "amorphous Ge₄₉Sb₁₈Se₃₃", "nominal_atomic_percent": {"Ge": 49.0, "Sb": 18.0, "Se": 33.0}, "how_its_cells_were_made": "A learned potential (a NEP) cooled 6 melts of about 100 atoms (starting temperature 1200 K) at 0.7 K/ps, under 0.3 GPa, and another, PET-MAD, annealed them. VASP, in r²SCAN+rVV10 without spin, then relaxed each glass's atoms and volume at 0 K. The melts were cooled under a load, which was chosen to bring six trial glasses near their measured densities. So fast a quench leaves more disorder than a real glass has, and the composition may really crystallise or unmix.", "cells": 6, "density": {"method": "The volume that VASP's r²SCAN+rVV10 gave after the learned potential's quench.", "known_error": "It was about 4% under the measured density in 32 chalcogenide glasses and films.", "g_per_cm3": 5.14}, "thermal_conductivity": {"method": "Calculated by the harmonic theory of Allen and Feldman, in r²SCAN+rVV10 without spin, by our plane-wave PAW DFT code. That relaxed each cell's atoms again at its volume, to 0.003 eV/Å, and found its force constants by perturbation theory, at 300 eV and Γ. They were interpolated to 4×4×4 wavevectors, with the long-ranged forces of the Born charges. Those forces are left out in cells 1, 2, 3, 4 and 5, where the filled and empty levels at that k-point, which may be a defect's, lie within 0.5 eV, and the levels there are smeared by 0.05 eV. A mode's diffusivity sums its couplings to the others by the heat flux, and we gave that sum's delta function a Gaussian's standard deviation of 0.41 to 0.44 meV, which is four spacings of the lower half of the modes. The modes have Bose–Einstein statistics, and the structure is frozen at every temperature. Anharmonicity, the long free paths of sound waves, any electrons' heat and a film's interfaces are left out.", "known_error": "It usually reads low, and it failed its check on changes. For about 35 chalcogenide glasses and films at room temperature, it gave a median of about 0.75 of the measured value, and 0.6 to 1.15 for eight in ten. Most bulk selenides read about 0.7, as did Ge₂Sb₂Te₅, the best-measured film, while one laboratory's films and two Te-rich glasses mostly read high. It followed the changes among bulk Ge–Ga–Se glasses, but among like tellurides it did worse than assuming none. Other temperatures are unchecked, and many such glasses soften or crystallise below 600 K.", "numerical_tests": "In tests on about ten chalcogenide cells, another k-point moved the value at 300 K by up to 4%, and the recommended 500 eV by about 1% at most. Leaving out the Born charges' forces lowered it by 2 to 6%. VASP's force constants, with our own sum, gave 7% more in one cell. Twice the atoms moved GeSe₂'s by −1 ± 3%.", "at_300_k_w_per_m_k": 0.204, "its_standard_error_over_the_cells": 0.007, "by_cell_at_300_k_w_per_m_k": {"1": 0.197, "2": 0.205, "3": 0.173, "4": 0.226, "5": 0.212, "6": 0.208}, "thermal_diffusivity_at_300_k_mm2_per_s": 0.139, "by_temperature_w_per_m_k": {"100 K": 0.182, "150 K": 0.194, "200 K": 0.199, "250 K": 0.202, "300 K": 0.204, "400 K": 0.205, "500 K": 0.206, "600 K": 0.206}}, "minimum_thermal_conductivity": {"method": "Cahill and Pohl's formula, for comparison, with the speeds of sound from Voigt's averages of VASP's r²SCAN+rVV10 elastic constants. For those a learned potential proposed how the ions follow a strain.", "known_error": "It reads high. For about 35 chalcogenides, the value at 300 K was a median 1.3 times the measured one, and 1.1 to 2.1 for eight in ten. Such cells' Young's moduli average about 14% under the measured ones, so the speeds are probably a little low.", "longitudinal_and_transverse_speeds_km_per_s": [3.07, 1.72], "at_300_k_w_per_m_k": 0.39, "at_high_temperature_w_per_m_k": 0.4}, "thermodynamics": {"method": "Our harmonic sums over the same r²SCAN+rVV10 modes of our DFT code, at constant volume.", "known_error": "They weren't checked against measurements. They leave out anharmonicity, expansion, the glass transition and the configurational entropy.", "heat_capacity_j_per_g_k": {"100 K": 0.21, "150 K": 0.25, "200 K": 0.269, "250 K": 0.279, "300 K": 0.285, "400 K": 0.29, "500 K": 0.293, "600 K": 0.295}, "vibrational_entropy_at_300_k_j_per_k_and_mole_of_atoms": 40.1, "zero_point_energy_mev_per_atom": 26.1}, "vibrations": {"method": "Our sums over the same harmonic r²SCAN+rVV10 modes and Allen–Feldman diffusivities of our DFT code, with the cells pooled. A participation ratio is 1 where all atoms share a mode's energy equally.", "known_error": "They weren't checked against measurements. In four cells of various glasses, VASP's wavenumbers agreed within about 5 cm⁻¹ (root mean square). So small a cell describes the lowest band poorly, and overstates a localised mode's participation ratio.", "columns": ["per cent of the modes", "their mean diffusivity in mm²/s", "per cent of the conductivity at 300 K", "their mean participation ratio at Γ", "per cent of the infrared intensity at Γ, by the Born charges of cell 6"], "by_wavenumber_per_cm": {"0 to 20": [1.0, 0.864, 6.3, 0.22, 0.0], "20 to 40": [5.8, 0.379, 16.7, 0.41, 1.4], "40 to 60": [10.5, 0.274, 21.6, 0.48, 4.3], "60 to 80": [12.6, 0.217, 20.4, 0.49, 5.0], "80 to 100": [10.9, 0.168, 13.6, 0.48, 5.0], "100 to 120": [7.1, 0.112, 5.8, 0.36, 6.8], "120 to 140": [5.2, 0.086, 3.3, 0.31, 5.3], "140 to 160": [6.1, 0.068, 3.0, 0.25, 10.7], "160 to 180": [5.9, 0.052, 2.2, 0.24, 6.8], "180 to 200": [7.0, 0.044, 2.2, 0.22, 14.4], "200 to 220": [7.4, 0.038, 1.9, 0.2, 10.5], "220 to 240": [6.4, 0.028, 1.2, 0.16, 12.6], "240 to 260": [6.4, 0.024, 1.0, 0.14, 7.6], "260 to 280": [5.1, 0.017, 0.6, 0.11, 5.5], "280 to 300": [2.3, 0.009, 0.1, 0.06, 4.0], "300 to 320": [0.3, 0.002, 0.0, 0.04, 0.1]}}, "run_times": ["r²SCAN+rVV10 relaxation, perturbation theory and Allen–Feldman sums in our DFT code, 5 runs (100 atoms): 641 to 947 s each on 16 vCPUs (AMD EPYC).", "r²SCAN+rVV10 relaxation, perturbation theory with a field and Allen–Feldman sums in our DFT code (100 atoms): 970 s on 16 vCPUs (AMD EPYC)."]}